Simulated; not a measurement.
{"formula": "Tl4MgNi4O12", "space_group": "P1", "property": "electric field gradients and quadrupole couplings", "method": {"name": "r²SCAN+U (U = 2.4 eV on Ni)", "program": "our DFT code", "known_error": "In our tests on 74 crystals, none a known magnet or with a U, 83 quadrupole couplings lay typically 10% from the measured ones, but small ones can be far off, and in four salts with nearly degenerate d orbitals Fe's Mössbauer splittings were mostly 1.6 to 3 times too large."}, "notes": ["The gradients are for atoms at rest. Vzz is the tensor's principal value of largest size. A coupling is the size of eQVzz/h, for the isotope's tabulated quadrupole moment Q (Stone, IAEA, INDC(NDS)-0833, 2021). A site's number counts its element's sites in the structure's order.", "Spin–orbit coupling is left out, which can move the gradients at and beside Tl. In our tests it moved some heavy elements' by next to nothing, and Bi's in Bi₂Se₃ by over half.", "The gradient at Ni1, Ni2, Ni3 and Ni4 is less sure than the known error says. In our repeats of gradients over 0.3 × 10²¹ V/m² that passed our other checks, our DFT code's and VASP's sizes differed by over a quarter at 17 of 48 sites of Ni and 12 of 44 of Ir, against 4% of all others.", "We haven't compared a gradient at Tl1, Tl2, Tl3 and Tl4 with measurement, so the known error doesn't cover it.", "The gradients are those of the magnetic state, whose order, uneven filling of the orbitals or slight distortion can give a site a gradient or an asymmetry that the structure's symmetry forbids. Where it makes a site's atoms differ, the largest is given. An NQR line leaves out the hyperfine field of that order, which would split it.", "The remaining notes are on the crystal's structure and ground state.", "In our tests on oxides of divalent Mn or Ni, the gap in r²SCAN with a U was mostly too narrow, by up to 1.8 eV.", "r²SCAN+U can choose the wrong magnetic order, or give one to a crystal that really has none."], "caution": "Some of these results are doubtful; see the notes after them.", "values": {"sites": {"Tl1": {"Vzz_1e21_V_per_m2": 13.2, "asymmetry": 0.48}, "Tl2": {"Vzz_1e21_V_per_m2": 35.4, "asymmetry": 0.2}, "Tl3": {"Vzz_1e21_V_per_m2": -23.3, "asymmetry": 0.59}, "Tl4": {"Vzz_1e21_V_per_m2": 29.2, "asymmetry": 0.87}, "Mg": {"Vzz_1e21_V_per_m2": -2.81, "asymmetry": 0.48, "Vzz_axis": "towards a neighbouring O", "isotope": "25Mg", "quadrupole_coupling_size_MHz": 13.5, "highest_NQR_line_MHz": 3.89}, "Ni1": {"Vzz_1e21_V_per_m2": -6.62, "asymmetry": 0.32, "isotope": "61Ni", "quadrupole_coupling_size_MHz": 25.9, "highest_NQR_line_MHz": 13.2}, "Ni2": {"Vzz_1e21_V_per_m2": 8.15, "asymmetry": 0.06, "isotope": "61Ni", "quadrupole_coupling_size_MHz": 31.9, "highest_NQR_line_MHz": 16.0}, "Ni3": {"Vzz_1e21_V_per_m2": 5.8, "asymmetry": 0.44, "isotope": "61Ni", "quadrupole_coupling_size_MHz": 22.7, "highest_NQR_line_MHz": 11.7}, "Ni4": {"Vzz_1e21_V_per_m2": 0.89, "asymmetry": 0.51, "isotope": "61Ni", "quadrupole_coupling_size_MHz": 3.5, "highest_NQR_line_MHz": 1.82}, "O1": {"Vzz_1e21_V_per_m2": -5.06, "asymmetry": 0.41, "isotope": "17O", "quadrupole_coupling_size_MHz": 3.13, "highest_NQR_line_MHz": 0.911}, "O2": {"Vzz_1e21_V_per_m2": -9.5, "asymmetry": 0.56, "isotope": "17O", "quadrupole_coupling_size_MHz": 5.88, "highest_NQR_line_MHz": 1.67}, "O3": {"Vzz_1e21_V_per_m2": 7.1, "asymmetry": 0.16, "isotope": "17O", "quadrupole_coupling_size_MHz": 4.39, "highest_NQR_line_MHz": 1.31}, "O4": {"Vzz_1e21_V_per_m2": 5.63, "asymmetry": 0.93, "isotope": "17O", "quadrupole_coupling_size_MHz": 3.49, "highest_NQR_line_MHz": 0.934}, "O5": {"Vzz_1e21_V_per_m2": -2.99, "asymmetry": 0.79, "isotope": "17O", "quadrupole_coupling_size_MHz": 1.85, "highest_NQR_line_MHz": 0.507}, "O6": {"Vzz_1e21_V_per_m2": 9.8, "asymmetry": 0.64, "isotope": "17O", "quadrupole_coupling_size_MHz": 6.07, "highest_NQR_line_MHz": 1.7}, "O7": {"Vzz_1e21_V_per_m2": 4.81, "asymmetry": 0.8, "isotope": "17O", "quadrupole_coupling_size_MHz": 2.98, "highest_NQR_line_MHz": 0.813}, "O8": {"Vzz_1e21_V_per_m2": 4.54, "asymmetry": 0.24, "isotope": "17O", "quadrupole_coupling_size_MHz": 2.81, "highest_NQR_line_MHz": 0.833}, "O9": {"Vzz_1e21_V_per_m2": -6.29, "asymmetry": 0.89, "isotope": "17O", "quadrupole_coupling_size_MHz": 3.89, "highest_NQR_line_MHz": 1.05}, "O10": {"Vzz_1e21_V_per_m2": -8.3, "asymmetry": 0.83, "isotope": "17O", "quadrupole_coupling_size_MHz": 5.14, "highest_NQR_line_MHz": 1.4}, "O11": {"Vzz_1e21_V_per_m2": -8.23, "asymmetry": 0.56, "isotope": "17O", "quadrupole_coupling_size_MHz": 5.1, "highest_NQR_line_MHz": 1.45}, "O12": {"Vzz_1e21_V_per_m2": -6.16, "asymmetry": 0.84, "isotope": "17O", "quadrupole_coupling_size_MHz": 3.82, "highest_NQR_line_MHz": 1.04}}}, "structure": {"cell": {"a": 5.398, "b": 5.528, "c": 8.385, "alpha": 83.73, "beta": 85.35, "gamma": 84.08}, "sites": [["Tl", "1a", 0, 0, 0], ["Tl", "1a", 0.0156, 0.1905, 0.589], ["Tl", "1a", 0.4631, 0.5225, 0.9842], ["Tl", "1a", 0.5307, 0.6201, 0.517], ["Mg", "1a", 0.0681, 0.8602, 0.3548], ["Ni", "1a", 0.5031, 0.0838, 0.2518], ["Ni", "1a", 0.5005, 0.0868, 0.7857], ["Ni", "1a", 0.9293, 0.4833, 0.2208], ["Ni", "1a", 0.9886, 0.6052, 0.7667], ["O", "1a", 0.1117, 0.5715, 0.5429], ["O", "1a", 0.127, 0.1871, 0.196], ["O", "1a", 0.1731, 0.2987, 0.8246], ["O", "1a", 0.2116, 0.6702, 0.1779], ["O", "1a", 0.28, 0.8101, 0.8234], ["O", "1a", 0.3338, 0.9916, 0.4659], ["O", "1a", 0.5964, 0.132, 0.0153], ["O", "1a", 0.6778, 0.3925, 0.7157], ["O", "1a", 0.7059, 0.3047, 0.352], ["O", "1a", 0.7469, 0.7772, 0.2962], ["O", "1a", 0.7932, 0.8926, 0.6923], ["O", "1a", 0.8496, 0.6227, 0.9846]], "relaxed_in": "r²SCAN+U (U = 2.4 eV on Ni)", "starting_structure": "a calculated one from the Alexandria database"}, "ground_state": {"method": "r²SCAN+U", "program": "our DFT code", "energy_above_hull_meV_per_atom": 175, "magnetic_order": "antiferromagnetic"}, "notes_on_the_results": {"notes": ["Where the asymmetry is near 1, Vzz's sign and axis say little.", "The remaining notes are on the crystal's structure and ground state.", "The electrons with a U may settle in several states, and this is the lowest that a search found in this cell."]}, "run_times": {"this_property": ["Our DFT code, r²SCAN+U single point with electric field gradients (42 atoms, 96 k-points, spin-polarised): 9.8 min on 16 vCPUs (Intel Xeon)."]}}